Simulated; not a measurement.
{"formula": "Li4UTi3S8", "space_group": "R-3m", "property": "a calculation that gave no result", "of": {"calculation": "an absorption spectrum", "settings": {"gap": "HSE06", "wavelength": 589, "thickness": 500}}, "method": {"name": "an absorption spectrum, for the crystal as relaxed in r²SCAN", "program": "dft"}, "notes": ["The remaining notes are on the crystal's structure and ground state.", "A partly filled 5f shell has several states in r²SCAN, and a calculation can end in one that is up to 0.1 eV per atom above the lowest, with another gap and another ranking of the magnetic orders.", "The ground state's moments on uranium are the spins alone, without the orbital moments that spin–orbit coupling brings. The real moments on uranium, and their order, may be quite different, or they may vanish.", "r²SCAN can choose the wrong magnetic order, or give one to a crystal that really has none."], "caution": "The crystal's structure or ground state is in some doubt; see the notes after the results.", "structure": {"cell": {"a": 7.261, "c": 18.402}, "sites": [["Li", "3a", 0, 0, 0], ["Li", "9e", 0.5, 0, 0], ["U", "3b", 0, 0, 0.5], ["Ti", "9d", 0.5, 0, 0.5], ["S", "6c", 0, 0, 0.2429], ["S", "18h", 0.1591, 0.8409, 0.0854]], "relaxed_in": "r²SCAN", "starting_structure": "a calculated one from the Alexandria database"}, "ground_state": {"method": "r²SCAN", "program": "dft", "energy_above_hull_meV_per_atom": 19, "magnetic_order": "antiferromagnetic", "kind_of_order_is_decided_in_this_method": false}, "notes_on_the_results": {"notes": ["The electrons settled in another state when the spectrum was calculated.", "The remaining notes are on the crystal's structure and ground state.", "The magnetic order is undecided, since the lowest states are too close to rank with confidence.", "Calculated moments can open a gap as narrow as this crystal's in one that is really a metal, as r²SCAN's do in TaSe₂, though a real gap may also be wider."]}, "run_times": {"this_calculation": ["r²SCAN single point with independent-particle optics, stopped by an error (32 atoms, 512 k-points, 166 empty bands, spin-polarised): 2.0 min on 16 vCPUs (Intel Xeon).", "r²SCAN single point with independent-particle optics (32 atoms, 512 k-points, 1 k-point for the optics, 92 empty bands, spin-polarised): 3.6 min on 16 vCPUs (Intel Xeon).", "Together these used 90 vCPU-minutes."]}}